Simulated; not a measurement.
{"formula": "BaZrO3", "space_group": "Pm-3m", "property": "Raman spectrum", "method": {"name": "harmonic modes at Γ, from force constants and Born charges by perturbation theory in r²SCAN", "program": "The DFT code, with our own scripts for the modes and their symmetries", "known_error": "In our tests on 40 insulators, half of 110 measured Raman lines were met within 1.4%, and nine in ten within 7%."}, "notes": ["The remaining notes are on the crystal's structure and ground state.", "The gap in r²SCAN is typically 20 to 30% too narrow, by our tests."], "caution": "Some of these results are doubtful; see the notes after them.", "structure": {"cell": {"a": 4.205}, "sites": [["Ba", "1a", 0, 0, 0], ["Zr", "1b", 0.5, 0.5, 0.5], ["O", "3c", 0, 0.5, 0.5]], "relaxed_in": "r²SCAN", "starting_structure": "a measured one from the Crystallography Open Database"}, "values": {"lines_allowed_by_symmetry": 0, "strongest_line_cm-1": null, "strongest_line_percent_of_area": null, "strongest_line_efficiency_1e-9_per_cm_per_sr": 0, "total_efficiency_1e-9_per_cm_per_sr": 0, "lines": [], "optical_modes_by_where_symmetry_allows_them": {"infrared": "3T1u", "neither Raman nor infrared": "T2u"}, "mean_electronic_permittivity": 4.48}, "measured": ["The measured highest infrared-active phonon that isn't an LO mode is 516 cm⁻¹, at room temperature, by infrared reflectivity, on a single crystal (Gim et al., arXiv:2206.14042, 2022).", "A measured frequency includes anharmonicity, which a harmonic one leaves out, and a mode that the measurement doesn't see can lie higher.", "Measured: electronic permittivity 4."], "ground_state": {"method": "r²SCAN", "program": "dft", "energy_above_hull_meV_per_atom": 0, "magnetic_order": "none"}, "notes_on_the_results": {"notes": ["There is no first-order Raman line. Weaker scattering by pairs of phonons isn't calculated.", "Its harmonic spectrum, by frozen waves, has a mode of 22i cm⁻¹ at R, so the crystal may distort at 0 K, and all of this is for the undistorted structure."]}, "run_times": {"this_property": ["r²SCAN DFPT Γ-point phonons, permittivity and Born charges with their ground state (5 atoms, 128 k-points, 128-point k-mesh for the field's response in a reduced basis): 59 s on 4 vCPUs (Intel Xeon)."]}}